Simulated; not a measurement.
{"formula": "AlSiPo", "space_group": "R-3m", "property": "electric field gradients and quadrupole couplings", "method": {"name": "r²SCAN+rVV10", "program": "dft", "known_error": "In our tests on 74 crystals, 83 quadrupole couplings of various elements lay typically 10% from the measured ones, and within 25% four times in five, though small ones can be far off."}, "notes": ["The gradients are for atoms at rest. Vzz is the tensor's principal value of largest size. A coupling is the size of eQVzz/h, for the isotope's tabulated quadrupole moment Q (Stone, IAEA, INDC(NDS)-0833, 2021).", "Spin–orbit coupling is left out, which can move the gradients at and beside Po. In our tests it moved some heavy elements' by next to nothing, and Bi's in Bi₂Se₃ by over half.", "We haven't compared a gradient at Po with measurement, so the known error doesn't cover it.", "The remaining notes are on the crystal's structure and ground state.", "Nearly all the compounds of Po from which the hull is built are copies of like elements' compounds, so a missing competing phase is likelier than usual.", "The ground state's two gaps alone don't show whether spin–orbit coupling has inverted the bands.", "Without spin–orbit coupling, the gap in r²SCAN+rVV10 of a compound of Pb, Bi or Po can be far wider than the real one, as it is in PbTe and Bi₂Te₃.", "With spin–orbit coupling a gap in r²SCAN+rVV10 is usually too narrow, unless the bands are inverted, so it needn't be nearer the real one than the gap without."], "values": {"sites": {"Al": {"Vzz_1e21_V_per_m2": -3.48, "asymmetry": 0.0, "Vzz_axis": "along c (towards a neighbouring Si)", "isotope": "27Al", "quadrupole_coupling_size_MHz": 12.4, "highest_NQR_line_MHz": 3.71}, "Si": {"Vzz_1e21_V_per_m2": -2.41, "asymmetry": 0.0}, "Po": {"Vzz_1e21_V_per_m2": -7.62, "asymmetry": 0.0}}}, "structure": {"cell": {"a": 4.064, "c": 35.884}, "sites": [["Al", "6c", 0, 0, 0.2443], ["Si", "6c", 0, 0, 0.1766], ["Po", "6c", 0, 0, 0.3835]], "relaxed_in": "r²SCAN+rVV10", "starting_structure": "a guess, made by putting other elements into another crystal's structure, with its cell estimated from like compounds, by learned potentials and a fit to DFT's volumes"}, "ground_state": {"method": "r²SCAN+rVV10", "program": "dft", "energy_above_hull_meV_per_atom": 34, "magnetic_order": "none"}, "notes_on_the_results": {"notes": ["By Löwdin's projections, Al's p orbital along the axis of Vzz holds 0.72 electrons, and the two across it 0.57 each on average. These counts move charge from anions to cations, so they compare only between sites with like neighbours, and to about 0.03 electron. In our tests an imbalance of under 0.2 electron followed the gradient poorly."]}, "run_times": {"this_property": ["r²SCAN+rVV10 single point with electric field gradients (6 atoms, 338 k-points): 16 s on 4 vCPUs (Intel Xeon).", "r²SCAN+rVV10 single point (6 atoms, 338 k-points): 16 s on 4 vCPUs (Intel Xeon).", "Together these used 2.1 vCPU-minutes."]}}